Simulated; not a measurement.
{"formula": "BaCaSi", "space_group": "Pnma", "property": "Seebeck coefficient against doping and temperature", "of": {"carriers": "holes"}, "method": {"name": "Boltzmann equation at a constant relaxation time, on HSE06's bands with spin–orbit coupling, as our own script fitted them to its levels and r²SCAN's", "program": "The DFT code and BoltzTraP2 26.3.1", "known_error": "In our tests on 16 doped crystals with gaps under 1 eV in r²SCAN, it missed 66 measured coefficients by 20 μV/K in the median, and nine in ten by under 70. Our checks add no k-points between the lines that a note describes, so a value can occasionally be off by several times what they show, above all where many bands cross near an edge, as in a supercell."}, "notes": ["Each mass is that of one parabolic band with as many holes and the same conductivity or Seebeck coefficient. Those are of the holes alone, and count the undoped crystal's own among them.", "The values without an axis are for grains of all orientations side by side.", "While one sign of carrier conducts, the coefficient depends on how the relaxation time changes with energy, and not on its length. The second set of values has scattering in proportion to the density of states, which in doped crystals missed measurements by more, nearly always falling short, and sometimes had the wrong sign.", "Doping only moves the Fermi level in the static crystal's bands, which is crude at 10²¹ per cm³. Phonon drag and polarons are left out, and whether the crystal can be so doped or so heated isn't calculated."], "caution": "Some of these results are doubtful; see the notes after them.", "structure": {"cell": {"a": 8.571, "b": 5.077, "c": 9.121}, "sites": [["Ba", "4c", 0.0272, 0.25, 0.1768], ["Ca", "4c", 0.1418, 0.25, 0.5755], ["Si", "4c", 0.2825, 0.25, 0.893]], "relaxed_in": "r²SCAN", "starting_structure": "a calculated one from the Materials Project"}, "values": {"net_doping_per_cm3": [1e+18, 1e+19, 1e+20, 1e+21], "seebeck_coefficient_microvolt_per_K": {"300 K": [603, 405, 208, 70], "600 K": [627, 488, 293, 125], "900 K": [-154, 394, 350, 170]}, "seebeck_coefficient_with_scattering_by_density_of_states_microvolt_per_K": {"300 K": [578, 380, 183, -1], "600 K": [116, 428, 237, 49], "900 K": [-384, -199, 262, 93]}, "seebeck_coefficient_by_axis_microvolt_per_K": {"a": {"300 K": [609, 411, 212, 55], "600 K": [650, 479, 282, 104], "900 K": [null, 450, 333, 149]}, "b": {"300 K": [598, 400, 204, 73], "600 K": [615, 490, 296, 132], "900 K": [-199, 371, 356, 178]}, "c": {"300 K": [602, 404, 208, 98], "600 K": [603, 511, 318, 153], "900 K": [-245, 344, 374, 192]}}, "conductivity_over_relaxation_time_1e18_per_ohm_m_s": {"300 K": [0.023, 0.23, 2.3, 19], "600 K": [0.021, 0.2, 1.9, 16], "900 K": [0.13, 0.18, 1.5, 13]}, "conductivity_over_relaxation_time_by_axis_1e18_per_ohm_m_s": {"a": {"300 K": [0.028, 0.28, 2.9, 23], "600 K": [0.025, 0.24, 2.4, 18], "900 K": [0.097, 0.19, 1.7, 14]}, "b": {"300 K": [0.032, 0.32, 3.2, 25], "600 K": [0.029, 0.27, 2.6, 22], "900 K": [0.22, 0.26, 2.1, 18]}, "c": {"300 K": [0.0088, 0.088, 0.87, 8.6], "600 K": [0.009, 0.083, 0.82, 7.8], "900 K": [0.09, 0.093, 0.72, 6.7]}}, "undoped_seebeck_coefficient_microvolt_per_K": {"600 K": -325, "900 K": -238}, "undoped_seebeck_coefficient_with_scattering_by_density_of_states_microvolt_per_K": {"600 K": -564, "900 K": -374}, "undoped_seebeck_coefficient_by_axis_microvolt_per_K": {"a": {"600 K": -75, "900 K": null}, "b": {"600 K": -379, "900 K": -273}, "c": {"600 K": -449, "900 K": -306}}, "undoped_conductivity_over_relaxation_time_1e18_per_ohm_m_s": {"600 K": 0.0097, "900 K": 0.15}, "undoped_conductivity_over_relaxation_time_by_axis_1e18_per_ohm_m_s": {"a": {"600 K": 0.0067, "900 K": 0.1}, "b": {"600 K": 0.016, "900 K": 0.25}, "c": {"600 K": 0.0067, "900 K": 0.1}}, "undoped_carriers_of_each_sign_per_cm3": {"600 K": 1.1e+17, "900 K": 2e+18}, "fermi_level_below_the_valence_band_top_eV": {"300 K": [-0.12, -0.06, 0.01, 0.14], "600 K": [-0.29, -0.17, -0.05, 0.11], "900 K": [-0.43, -0.32, -0.14, 0.07]}, "conductivity_mass_in_electron_masses": {"300 K": [1.2, 1.2, 1.2, 1.5], "600 K": [1.4, 1.4, 1.4, 1.8], "900 K": [1.8, 1.8, 1.9, 2.2]}, "seebeck_mass_in_electron_masses": {"300 K": [2.3, 2.3, 2.2, 2.4], "600 K": [2.2, 2.2, 2.2, 2.4], "900 K": [2.4, 2.4, 2.4, 2.5]}, "highest_power_factor_over_relaxation_time_1e10_W_per_m_K2_s": {"300 K": 10, "600 K": 25, "900 K": 37}, "doping_at_that_power_factor_per_cm3": {"300 K": 2e+20, "600 K": 7e+20, "900 K": 1e+21}, "seebeck_coefficient_at_that_power_factor_microvolt_per_K": {"300 K": 167, "600 K": 150, "900 K": 170}, "gap_of_these_bands_eV": 0.68}, "ground_state": {"method": "r²SCAN", "program": "dft", "energy_above_hull_meV_per_atom": 0, "magnetic_order": "none"}, "notes_on_the_results": {"notes": ["The bands are r²SCAN's, corrected by a fit to HSE06's own levels at 53 k-points. Near the edges the fit misses a point that is left out of it by about 7 meV, on average.", "The bands have a gap of 0.68 eV, against a gap of 0.44 eV in r²SCAN with spin–orbit coupling. HSE06 was made self-consistent on a thin k-mesh, which can widen a narrow gap by about 0.05 eV.", "Within 0.3 eV of their top, the valence bands have maxima at Γ (one valley), at a point near k = (0, 0.11, 0.5) (2 valleys, 0.09 eV lower), at Γ (one valley, 0.14 eV lower), at a point near k = (0.5, 0.14, 0.5) (2 valleys, 0.17 eV lower) and further off at other points. Here k is in the reciprocal axes of the conventional cell. Valleys with a barrier of under 15 meV between them count as one. Where two bands cross, the interpolation can make the crossing look like a valley.", "The sums count the calculated bands' states within 1.2 eV of the band edges, with BoltzTraP2's limit on the Fermi function's argument (fd._FD_XMAX) set to 60. For the second set, our script finds the mean squared velocity at each energy in bins of 0.005 meV, on up to eight randomly shifted k-meshes.", "BoltzTraP2 interpolated the bands from 331 k-points that symmetry leaves distinct, and misses further points near the edges by about 1 meV. The crystal's lattice planes lie up to 9.1 Å apart, so each k-point near a band edge was put on a line of 12 across the zone, at right angles to those planes. As a check, the sums were repeated with lines of half as many, and with a Fourier series that is smoother from one line to the next, each time with other random shifts. That changes the given tables of Seebeck coefficients and conductivities by 5% or less, with a coefficient's size taken as at least 86 μV/K and at most 500. Any that it changes by over 5%, or doesn't give, is null, as is an axis's coefficient wherever its conductivity is. So is any mass or power factor that rests on one, or itself changes by over 10%, or whose best doping isn't settled.", "The undoped crystal's own electrons and holes change the coefficient by 10 μV/K or more up to 10¹⁸ per cm³ at 600 K and up to 10¹⁹ at 900 K, and the second set's often at heavier doping and lower temperature too. Those values, of which some even have their sign reversed, hang on the gap, and on giving electrons and holes the same relaxation time.", "The undoped values hang on the gap, and the coefficient above all on the assumption that electrons and holes have the same relaxation time. At 300 K so few carriers cross the gap that they aren't given.", "The highest power factor is sought among the dopings of 10¹⁷ to 10²¹ per cm³ that give the coefficient the carriers' own sign, and leave the Fermi level within 0.5 eV of the gap. At 900 K it is still rising at one of those limits.", "The remaining notes are on the crystal's structure and ground state.", "In r²SCAN, a gap as narrow as this crystal's is often half the real one, or less."]}, "run_times": {"this_property": ["r²SCAN+SOC single point with band energies, 7 runs (12 atoms, 54 k-points): from 14 s (bands at 9 k-points) to 40 s (bands at 67 k-points) on 16 vCPUs (AMD EPYC), summing to 2.6 min.", "Gaussian-process model of a hybrid's correction to the bands, 3 runs: 1 to 2 s each on 4 vCPUs (Intel Xeon), summing to 4 s.", "HSE06+SOC single point with band energies, 2 runs (12 atoms, 8 k-points, light settings): 2.2 min (bands at 20 k-points) and 3.1 min (bands at 27 k-points) on 16 vCPUs (AMD EPYC).", "r²SCAN+SOC single point with band energies, 2 runs (12 atoms, 54 k-points, bands at 93 k-points): 98 s to 2.4 min each on 16 vCPUs (Intel Xeon).", "BoltzTraP2, band interpolation and Boltzmann transport, 3 runs (12 atoms, 14 bands): from 7 s (253 irreducible k-points) to 8 s (331 irreducible k-points) on 4 vCPUs (AMD EPYC), summing to 22 s.", "BoltzTraP2, band interpolation and search for valleys (12 atoms, 14 bands, 151 irreducible k-points): 2 s on 4 vCPUs (AMD EPYC).", "Together these used 3.2 vCPU-hours."]}}